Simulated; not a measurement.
{"formula": "SrAcON", "space_group": "P4/mmm", "property": "effective masses", "method": {"name": "r²SCAN without spin–orbit coupling or phonons, as the bare bands' conductivity masses, averaged over each edge's carriers at 300 K", "program": "The DFT code and BoltzTraP2 26.3.1", "known_error": "In our tests against HSE06 with spin–orbit coupling, r²SCAN's mean masses were 8% off for the electrons of 12 semiconductors and 13% off for the holes of nine, which were mostly too light."}, "notes": ["A carrier's mass is the harmonic mean over directions.", "The distance to the next band is the least at one k-point, among the states within 0.1 eV of the edge.", "Spin–orbit coupling on its heavy atoms can change the masses markedly.", "The remaining notes are on the crystal's structure and ground state.", "With spin–orbit coupling a gap in r²SCAN is usually too narrow, so it needn't be nearer the real one than the gap without."], "caution": "The crystal's structure or ground state is in some doubt; see the notes after the results.", "structure": {"cell": {"a": 3.817, "c": 5.326}, "sites": [["Sr", "1a", 0, 0, 0], ["Ac", "1d", 0.5, 0.5, 0.5], ["O", "1c", 0.5, 0.5, 0], ["N", "1b", 0, 0, 0.5]], "relaxed_in": "r²SCAN", "starting_structure": "a calculated one from the Open Quantum Materials Database"}, "values": {"electron_mass_mₑ": 0.41, "electron_masses_by_direction_mₑ": {"in the ab plane": 0.3, "along c": 1.3}, "electron_density_of_states_mass_mₑ": 0.49, "effective_density_of_conduction_states_at_300_K_per_cm3": 8.6e+18, "conduction_bottom_at": "Γ", "distance_to_the_next_conduction_band_eV": 1.46, "hole_mass_mₑ": 0.59, "hole_masses_by_direction_mₑ": {"in the ab plane": 0.44, "along c": 1.9}, "hole_density_of_states_mass_mₑ": 1.4, "effective_density_of_valence_states_at_300_K_per_cm3": 4e+19, "valence_top_at": "M", "distance_to_the_next_valence_band_eV": 0.0}, "ground_state": {"method": "r²SCAN", "program": "dft", "energy_above_hull_meV_per_atom": 32, "magnetic_order": "none"}, "notes_on_the_results": {"notes": ["Two bands meet at the valence top, to within 5 meV.", "The remaining notes are on the crystal's structure and ground state.", "In r²SCAN, a gap as narrow as this crystal's is often half the real one, or less."]}, "run_times": {"this_property": ["r²SCAN single point with band energies, 7 runs (4 atoms, 256 k-points): from 6 s (bands at 1 k-point) to 21 s (bands at 320 k-points) on 4 vCPUs (Intel Xeon), summing to 1.9 min.", "BoltzTraP2, band interpolation and Boltzmann transport (4 atoms, 4 bands, 732 irreducible k-points): 39 s on 4 vCPUs (AMD EPYC).", "Together these used 10 vCPU-minutes."]}}